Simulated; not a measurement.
{"formula": "La3(TeO6)(BO3)", "space_group": "P6_3", "property": "large polarons", "method": {"name": "r²SCAN, by Fröhlich's model and Feynman's solution of it, from the band masses, the Born charges and the vibrations at Γ", "program": "dft", "known_error": "In our tests on six simple semiconductors and halides, the electrons' coupling lay within 20% of the value that follows from measurements in five (listed by Devreese, arXiv:cond-mat/0004497) and was half of it in CuCl (whose measured phonon we took from memory), and holes, edges of d or f bands and compounds of Pb, Bi or Po weren't tested."}, "notes": ["Spin–orbit coupling is left out. Where an edge is made of the levels of Te, other than s levels, it can change that carrier's mass severalfold, and the other values change with the mass.", "Masses are in electron masses, at the polar phonons' energy from each band edge, and α is the Fröhlich coupling. The model leaves out short-range forces, which can trap a carrier whatever its α.", "Here k is in the reciprocal vectors of the cell that is given.", "The remaining notes are on the crystal's structure and ground state.", "The gap in r²SCAN is typically 20 to 30% too narrow, by our tests."], "structure": {"cell": {"a": 8.929, "c": 5.685}, "sites": [["La", "6c", 0.0729, 0.3523, 0], ["B", "2a", 0, 0, 0.334], ["Te", "2b", "1/3", "2/3", 0.4588], ["O", "6c", 0.0393, 0.1697, 0.3414], ["O", "6c", 0.1365, 0.605, 0.25], ["O", "6c", 0.2236, 0.7579, 0.6541]], "relaxed_in": "r²SCAN", "starting_structure": "a guess, made by putting other elements into another crystal's structure, and relaxing or resizing it with learned potentials"}, "values": {"electron_frohlich_coupling": 3.31, "electron_polaron_binding_meV": 207, "electron_polaron_mass_m_e": 3.0, "hole_frohlich_coupling": null, "hole_polaron_binding_meV": null, "hole_polaron_mass_m_e": null, "mean_longitudinal_polar_phonon_meV": 60}, "ground_state": {"method": "r²SCAN", "program": "dft", "energy_above_hull_meV_per_atom": 0, "magnetic_order": "none"}, "notes_on_the_results": {"notes": ["ε∞ is 3.80 and ε₀ is 13.7, and 1/ε∞ − 1/ε₀, as a mean over directions, is 0.190. The longitudinal polar modes that screen most lie between 28 and 92 meV. One mean stands for them only roughly.", "Electrons, at Γ: the conductivity mass is 1.4, and α uses ⟨√m⟩² = 1.3. Summed over the polar modes, α is 3.31, and with a mean phonon of 60 meV the length √(ħ/2mω) is 7.1 Å. The polaron is bound by 207 meV, and its mass is 3.0.", "Holes, at a point near k = (0, 0, 0.25): the conductivity mass is 16, and α uses ⟨√m⟩² = 10. Summed over the polar modes, α is 9.58, and with a mean phonon of 60 meV the length √(ħ/2mω) is 2.5 Å. The polaron is bound by 755 meV, and its mass is 1500. The polaron's binding and mass are unsure, since so strongly coupled a carrier may well trap itself and hop, which a large polaron's model doesn't describe. Many carriers would lie further from the edge than the band was followed, so the conductivity mass and the polaron's mass are rough. None of these numbers for the holes counts as a value, since in r²SCAN another valley at a point near k = (0.13, 0.35, 0), or a flat stretch of the band, lies within 0.05 eV of their edge, and the model leaves that out.", "Each band within 0.12 eV of an edge is calculated out to 0.4 Å⁻¹ from it, and interpolated smoothly between the calculated directions. The conductivity mass is from the carriers' mean squared speed in those bands, by Boltzmann's weights. Their kT is set to two fifths of the phonons' energy, so that a parabolic band's current would be carried at that energy.", "For the coupling and the range of masses, a band is taken as a parabola in each direction, which understates α and the polaron's mass where it flattens further out. Where it doesn't reach the phonons' energy, the parabola is fitted where it comes nearest to that, and is rough. In the coupling, a split-off band counts by its Boltzmann factor at 300 K, or is left out if it's over 0.04 eV away and flat in some direction. A polaron's mass is the conductivity mass times the factor that Feynman's whole solution gives for the ellipsoid that best fits its band."]}, "run_times": {"this_property": ["r²SCAN DFPT Γ-point phonons, permittivity and Born charges with their ground state (28 atoms, 36 k-points, further k-points of its own for the field's response): 86 s on 16 vCPUs (AMD EPYC).", "r²SCAN single point with band energies, 5 runs (28 atoms, 36 k-points): from 10 s (bands at 14 k-points) to 26 s (bands at 63 k-points) on 16 vCPUs (AMD EPYC), summing to 85 s.", "Together these used 46 vCPU-minutes."]}}